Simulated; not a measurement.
{"formula": "BaPtAs2", "space_group": "Cmcm", "property": "surface energy and work function", "of": {"face": "(0 0 1)", "termination": "BaPtAs2, with BaPtAs2 at 2.32 Å beneath it as cut"}, "method": {"name": "r²SCAN on a slab", "program": "dft", "known_error": "In our r²SCAN tests, work functions were 0.2 eV too low on average and up to 0.7 (37 faces of 16 crystals), and five elements' mean surface energies within 21% of measurement; compounds' are untested."}, "notes": ["The surface stress is rough: in our test on one face of a metal, it went from 0.8 to 1.9 N/m with the mesh and the thickness.", "The cut breaks 14.8 Ba–As (3.42 to 3.50 Å), 4.9 Pt–As (2.55 Å) and 2.5 As–As (2.68 Å) bonds per nm², for the two new faces together.", "The slab is bare and stoichiometric. A learned potential (PET-OMat) chose its cut and starting positions, from which r²SCAN relaxed it. A reconstruction may have been missed, and no other thickness was tried.", "The values leave out spin–orbit coupling."], "values": {"surface_energy_J_per_m2": 0.63, "work_function_eV": 3.43, "tensile_surface_stress_averaged_over_directions_N_per_m": 0.9, "outer_atoms_move_out_from_slab_middle_A": {"Ba": 0.07, "Pt": -0.27, "As": {"least": -0.09, "greatest": 0.03}}}, "structure": {"cell": {"a": 4.708, "b": 17.192, "c": 4.647}, "sites": [["Ba", "4c", 0, 0.1049, 0.25], ["Pt", "4c", 0, 0.3114, 0.25], ["As", "4c", 0, 0.4612, 0.25], ["As", "4c", 0, 0.7495, 0.25]], "relaxed_in": "r²SCAN", "starting_structure": "a calculated one from the Materials Project", "slab": {"atoms": 24, "thickness_A": 13.9, "surface_cell": {"a": 4.71, "b": 8.91, "gamma": 74.7}}}, "ground_state": {"method": "r²SCAN", "program": "dft", "energy_above_hull_meV_per_atom": 27, "magnetic_order": "none"}, "run_times": {"this_property": ["The learned potential PET-OMat, first guess at the structure, which DFT may not use (8 atoms): 8 s on 4 vCPUs (AMD EPYC).", "The learned potential PET-OMat, screening and relaxations of candidate slabs, 3 runs (at most 112 atoms): from 25 s (1 face) to 2.2 min (13 faces) on 16 vCPUs, summing to 3.5 min.", "r²SCAN relaxation in a fixed cell, 3 runs (cell with vacuum): from 29 s (16 atoms, 64 k-points, 5 steps) to 61 s (24 atoms, 40 k-points, 6 steps) on 16 vCPUs (AMD EPYC), summing to 2.3 min.", "r²SCAN single point, 6 runs: from 24 s (8 atoms, 1,152 k-points) to 49 s (24 atoms, 84 k-points, cell with vacuum) on 16 vCPUs (AMD EPYC), summing to 3.3 min.", "Together these used 2.4 vCPU-hours.", "These runs were for 3 cuts of its faces together."]}}